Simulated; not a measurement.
{"title": "On bare β-Ga₂O₃(010), one Ga atom takes 3 Cl and then 1 NH₃", "sort": "ligand addition", "process": "A model of a step in thermal atomic layer etching. Materials and reagents are varied systematically, so this pair needn't be a known or workable etch.", "surface": "bare β-Ga₂O₃(010). The reacting atom is one of the top Ga atoms, chosen for its low coordination. It starts with 3 O as neighbours.", "notation": "Each energy is that of its equation's right side less the left, so it's negative where energy is released. What isn't in square brackets is a gas.", "series": [{"series": "On oxides, a metal atom takes 3 Cl and then 1 NH₃", "what_changes": "the surface", "here": "bare β-Ga₂O₃(010)"}, {"series": "On bare β-Ga₂O₃(010), one Ga atom takes 3 Cl and then 1 of a neutral base", "what_changes": "the ligand", "here": "NH₃"}, {"series": "On bare β-Ga₂O₃(010), one Ga atom takes 3 Cl and then one NH₃ after another", "what_changes": "their number", "here": 1}], "method": {"slab": "The slab was cut from the bulk crystal, with 6 planes, of which the lowest 2 are held. Its back is bare and relaxed. For this record DFT relaxed all but the 40 held atoms of the slab's 120 (Ga₄₈O₇₂), in a periodic cell of 11.59 by 12.21 Å at 104° (1.37 nm²) that is 27.5 Å high.", "dft": "Plane-wave PAW DFT in our DFT code, with a cutoff of 570 eV (around which the plane waves fade out), the Γ point alone, Gaussian smearing of 0.02 eV and a dipole correction. Each gas is one molecule in a box, at the same cutoff. Structures were converged on r²SCAN+rVV10's own forces, to 0.03 eV/Å unless a doubt says otherwise, by our optimiser, in which a learned potential only chooses the next point. Each energy is then a single point with a search for lower electronic states, magnetic ones included. The values in HSE06-D3(BJ), rev-vdW-DF2, RPBE and ωB97M-V are such single points on r²SCAN+rVV10's structures, and not those methods' own minima or saddles. RPBE has no dispersion term, so can put a state that dispersion binds, as it does a large adsorbed molecule, far too high.", "search": "Each changed surface was searched with the potential PET-MAD-S 1.6, learned from r²SCAN without spin, with D3(BJ) added, in 576 to 864 relaxations from random starts, short hot dynamics, ligands placed anew, hops of anions and hops of protons. Only forms in which every ligand is whole and bonded to the reacting atom, and no other metal atom has moved by over 1.6 Å, were counted. Those counts include a deeper search, from new starts and with more moves of anions, for the surface with 3 Cl on its Ga atom and 3 H on its O atoms, the surface with 3 Cl and 1 NH₃ on its Ga atom and 3 H on its O atoms and the surface without its Ga atom and with 3 H in its place. Some of its starts had the Cl and OH where other ligands' searches had put them. The vacancy was also searched without the limit on moves, which gained 0.1 eV at most. Molecules' shapes and spins were searched with the learned potential OrbMol-v2. DFT relaxed the lowest one or few of each, and its own lowest is given. A lower form may exist.", "crystal": "The bulk crystal is Ga₂O₃ in the space group C2/m, relaxed in r²SCAN+rVV10, with a 7×7×4 mesh of k-points."}, "known_errors": ["This sort of step hasn't been checked against measurements on surfaces.", "A search with twice the effort and another seed led DFT to a form of one of the changed surfaces over 0.1 eV lower in 11 of 46 repeated cases (by up to 1.33 eV). Those repeats were made without any deeper search. On halides, slabs with 1.5 to 2.1 times the atoms changed 12 cases' energies by 0.076 eV on average (2.1% of their mean size), and by at most 0.22. VASP, on the same structures and where it found the same total moments, changed 26 cases' energies by 0.035 eV on average (1.3% of their mean size), and by at most 0.18. A finer k-mesh changed 24 cases' energies by 0.007 eV on average (0.2% of their mean size), and by at most 0.08.", "With two or more ligands on the atom, one search alone can miss a far lower form. ", "Molecules and crystals passed our check of the changes between like cases, against measured or tabulated enthalpies, which include the vibrations that these energies lack. r²SCAN+rVV10's mean errors, with their shares of the enthalpies' mean size, were 0.17 eV (5%) for 19 sublimations of halides, 0.10 eV (9%) for 13 gaseous dimers and adducts, 0.31 eV (33%) for 9 gas reactions that each exchange two to four F for Cl (half of it from InF₃ alone) and 0.33 eV (35%) for 4 reactions that form gaseous acetylacetonates. In the first two groups its values mostly lie above the enthalpies. On r²SCAN+rVV10's structures the four shares were 4, 8, 50 and 52% in HSE06-D3(BJ); 11, 10, 39 and 46% in rev-vdW-DF2; 43, 42, 41 and 53% in RPBE; 4, 5, 35 and 24% in ωB97M-V.", "Energies are electronic ones, extrapolated to no smearing, with no zero-point, thermal or entropy terms and no spin–orbit coupling. They hold for this slab and coverage, and the slab's size wasn't varied for this case.", "These are differences between minima. No barrier was calculated, nor any decomposition of the ligands, and each gas is the one written molecule, though some would condense or form larger ones."], "values": [{"quantity": "energy to take up the last ligand", "definition": "[the surface with 3 Cl on its Ga atom and 3 H on its O atoms] + NH₃ → [the surface with 3 Cl and 1 NH₃ on its Ga atom and 3 H on its O atoms]", "eV": {"r²SCAN+rVV10": -0.81, "HSE06-D3(BJ)": -0.83, "rev-vdW-DF2": -0.83, "RPBE": -0.55, "ωB97M-V": -0.79}, "agreement": "The 4 methods with dispersion agree on the sign, and span 0.04 eV, or 5% of r²SCAN+rVV10's value. RPBE, without dispersion, has the same sign as r²SCAN+rVV10."}, {"quantity": "energy for the atom to leave with its ligands", "definition": "[the surface with 3 Cl and 1 NH₃ on its Ga atom and 3 H on its O atoms] → [the surface without its Ga atom and with 3 H in its place] + GaCl₃(NH₃)", "eV": {"r²SCAN+rVV10": 3.16, "HSE06-D3(BJ)": 3.23, "rev-vdW-DF2": 2.7, "RPBE": 1.23, "ωB97M-V": 3.08}, "agreement": "The 4 methods with dispersion agree on the sign, and span 0.53 eV, or 17% of r²SCAN+rVV10's value. RPBE, without dispersion, has the same sign as r²SCAN+rVV10."}, {"quantity": "energy of the whole removal from this site", "definition": "[the starting surface] + 3 HCl + NH₃ → [the surface without its Ga atom and with 3 H in its place] + GaCl₃(NH₃)", "eV": {"r²SCAN+rVV10": -5.38, "HSE06-D3(BJ)": -5.39, "rev-vdW-DF2": -5.0, "RPBE": -4.98, "ωB97M-V": -5.29}, "agreement": "The 4 methods with dispersion agree on the sign, and span 0.39 eV, or 7% of r²SCAN+rVV10's value. RPBE, without dispersion, has the same sign as r²SCAN+rVV10."}, {"quantity": "energy of the whole removal from the bulk crystal", "definition": "[one Ga atom's share of the bulk crystal] + 3 HCl + NH₃ → GaCl₃(NH₃) + 1.5 H₂O", "eV": {"r²SCAN+rVV10": -1.4, "HSE06-D3(BJ)": -1.51, "rev-vdW-DF2": -1.47, "RPBE": -2.05, "ωB97M-V": -1.35}, "agreement": "The 4 methods with dispersion agree on the sign, and span 0.16 eV, or 11% of r²SCAN+rVV10's value. RPBE, without dispersion, has the same sign as r²SCAN+rVV10."}], "notes": ["In the search for the surface with 3 Cl on its Ga atom and 3 H on its O atoms, the learned potential met a form 0.38 eV below its own lowest, in which a ligand was no longer bonded to the reacting atom, and which DFT didn't calculate. That form was passed over, so the state may be metastable.", "With 3 Cl, 1 of the surface's own O has changed site. That state's energy includes this, on which the methods can differ much.", "With 3 Cl, the Ga atom has moved 3.7 Å from its site, and is already partly removed.", "In the search for the surface with 3 Cl and 1 NH₃ on its Ga atom and 3 H on its O atoms, the learned potential met a form 0.87 eV below its own lowest, in which a ligand was no longer bonded to the reacting atom, and which DFT didn't calculate. That form was passed over, so the state may be metastable.", "With 3 Cl and 1 NH₃, 1 of the surface's own O has changed site. That state's energy includes this, on which the methods can differ much.", "With 3 Cl and 1 NH₃, the Ga atom has moved 2.5 Å from its site, and is already partly removed.", "Around the vacancy, 1 of the surface's own O has changed site. That state's energy includes this, on which the methods can differ much."], "states": {"about": "All of these are r²SCAN+rVV10's, unless a key names another method. An atom's number is its place in the cell, and a bonded neighbour is any atom within about 1.3 times the sum of the covalent radii. A slab's gap and edges are those of the whole thin slab at its k-points, surface states and underside included, so they aren't the material's own. Where a molecule has no bound empty level, its LUMO is a state of its box. The dipole is the whole cell's, and is positive where its positive end is on top. Numbers differ from state to state. Positions are those of the reacting atom, its ligands and their bonded neighbours, or of the atoms around a vacancy, with the vacuum along +z.", "each": [{"state": "the starting surface", "formula": "Ga₄₈O₇₂", "bonded_neighbours_Å": {"Ga104": "O111 1.73, O116 1.79, O98 1.83"}, "bonds_that_tie_it_to_the_surface_Å": {"Ga104": [1.73, 1.79, 1.83]}, "bader_charges_e": {"Ga104": 1.85}, "gap_eV": {"r²SCAN+rVV10": 1.92, "HSE06-D3(BJ)": 3.11}, "band_edges_from_the_vacuum_eV": {"r²SCAN+rVV10": {"highest_filled": -6.41, "lowest_empty": -4.48}, "HSE06-D3(BJ)": {"highest_filled": -7.19, "lowest_empty": -4.08}}, "dipole_e_Å": 0.0, "positions_Å": "O98 4.44 11.78 12.22; Ga104 4.29 10.41 13.43; O111 2.68 9.92 13.80; O116 5.84 9.57 13.76"}, {"state": "the surface with 3 Cl on its Ga atom and 3 H on its O atoms", "formula": "Ga₄₈H₃O₇₂Cl₃", "other_starts_relaxed_by_dft_lie_higher_by_eV": [0.0, 0.07, 1.61, 1.69, 1.82, 1.85], "bonded_neighbours_Å": {"Ga104": "O112 1.86, O116 1.97, Cl126 2.23, Cl125 2.30, Cl123 2.35", "H121": "O111 0.97", "H122": "O98 0.97", "H124": "O118 1.02"}, "bonds_that_tie_it_to_the_surface_Å": {"Ga104": [1.86, 1.97]}, "ligands'_bonds_to_metal_atoms_Å": ["Cl: Cl123–Ga103 2.58, Cl123–Ga104 2.35", "Cl: Cl125–Ga102 2.33, Cl125–Ga104 2.30", "Cl: Cl126–Ga104 2.23, Cl126–Ga108 2.65"], "rise_from_its_starting_place_Å": 1.65, "bader_charges_e": {"Ga104": 1.8, "Cl123": -0.63, "Cl125": -0.58, "Cl126": -0.59, "sum over the ligands": -1.79}, "gap_eV": {"r²SCAN+rVV10": 2.03, "HSE06-D3(BJ)": 3.22}, "dipole_e_Å": -0.04}, {"state": "the surface with 3 Cl and 1 NH₃ on its Ga atom and 3 H on its O atoms", "formula": "Ga₄₈NH₆O₇₂Cl₃", "other_starts_relaxed_by_dft_lie_higher_by_eV": [0.03, 0.06, 0.07], "bonded_neighbours_Å": {"Ga104": "O116 1.82, N127 2.01, Cl125 2.15, Cl121 2.44, Cl123 2.51", "H122": "O118 1.03", "H124": "O98 0.99", "H126": "O111 0.97"}, "bonds_that_tie_it_to_the_surface_Å": {"Ga104": [1.82]}, "ligands'_bonds_to_metal_atoms_Å": ["Cl: Cl121–Ga102 2.25, Cl121–Ga104 2.44", "Cl: Cl123–Ga104 2.51, Cl123–Ga108 2.36", "Cl: Cl125–Ga104 2.15", "NH₃: N127–Ga104 2.01"], "rise_from_its_starting_place_Å": 2.07, "bader_charges_e": {"Ga104": 1.78, "Cl121": -0.61, "Cl123": -0.65, "Cl125": -0.6, "N127": -1.18, "sum over the ligands": -1.69}, "gap_eV": {"r²SCAN+rVV10": 2.0, "HSE06-D3(BJ)": 3.19}, "band_edges_from_the_vacuum_eV": {"r²SCAN+rVV10": {"highest_filled": -6.21, "lowest_empty": -4.21}, "HSE06-D3(BJ)": {"highest_filled": -7.02, "lowest_empty": -3.83}}, "dipole_e_Å": 0.15, "positions_Å": "O98 4.49 11.82 12.23; Ga102 7.22 13.14 13.75; Ga104 5.60 10.23 15.50; Ga108 5.61 7.96 13.48; O111 11.57 11.91 14.87; O116 6.16 9.71 13.85; O118 5.96 6.08 13.75; Cl121 7.13 12.11 15.74; H122 6.96 5.98 13.96; Cl123 4.00 8.34 15.16; H124 5.45 11.73 12.43; Cl125 6.17 9.50 17.44; H126 11.03 12.65 15.21; N127 4.06 11.51 15.68; H128 3.82 12.17 14.90; H129 4.24 12.10 16.49; H130 3.22 10.97 15.87"}, {"state": "NH₃", "formula": "NH₃", "bader_charges_e": {"N1": -1.05}}, {"state": "the surface without its Ga atom and with 3 H in its place", "formula": "Ga₄₇H₃O₇₂", "other_starts_relaxed_by_dft_lie_higher_by_eV": [0.09, 0.23], "bonded_neighbours_Å": {"H120": "O98 0.98", "H121": "O110 0.97", "H122": "O115 0.97", "O98": "H120 0.98, Ga64 1.88, Ga88 1.96", "O115": "H122 0.97, Ga107 1.87, Ga86 2.17", "Ga85": "O99 1.89, O71 1.91, O93 1.95, O75 1.95, O114 1.97", "Ga88": "O109 1.82, O70 1.94, O98 1.96, O96 1.98, O113 2.21", "Ga86": "O111 1.84, O72 1.92, O94 2.00, O100 2.02, O115 2.17", "Ga101": "O109 1.77, O112 1.84, O99 1.89, O110 1.98", "O110": "H121 0.97, Ga103 1.92, Ga101 1.98", "Ga103": "O111 1.78, O97 1.87, O114 1.88, O110 1.92"}, "gap_eV": {"r²SCAN+rVV10": 1.98, "HSE06-D3(BJ)": 3.16}, "dipole_e_Å": 0.21, "positions_Å": "Ga85 4.27 -1.89 12.07; Ga86 -1.05 -1.86 12.46; Ga88 6.83 1.89 12.49; O98 7.34 0.01 12.24; Ga101 4.10 1.10 13.76; Ga103 1.73 -1.05 13.75; O110 2.80 0.09 14.86; O115 -2.55 -2.35 13.94; H120 8.28 -0.10 12.50; H121 2.26 0.84 15.15; H122 -1.97 -2.25 14.71"}, {"state": "GaCl₃(NH₃)", "formula": "GaNH₃Cl₃", "bonded_neighbours_Å": {"Ga1": "N5 2.05, Cl3 2.14, Cl4 2.14, Cl2 2.15"}, "bader_charges_e": {"Ga1": 1.68, "Cl2": -0.61, "Cl3": -0.61, "Cl4": -0.61, "N5": -1.12}, "homo_lumo_gap_eV": {"r²SCAN+rVV10": 6.11, "HSE06-D3(BJ)": 6.66}, "positions_Å": "Ga1 7.44 8.29 7.68; Cl2 6.45 9.49 9.16; Cl3 8.68 9.32 6.27; Cl4 6.35 6.60 6.93; N5 8.86 7.35 8.83; H6 8.46 7.07 9.73; H7 9.64 7.97 9.01; H8 9.21 6.52 8.36"}, {"state": "HCl", "formula": "HCl", "bonded_neighbours_Å": {"H1": "Cl2 1.28"}, "bader_charges_e": {"H1": 0.29, "Cl2": -0.29}}, {"state": "H₂O", "formula": "H₂O", "bonded_neighbours_Å": {"H1": "O2 0.96"}, "bader_charges_e": {"H1": 0.57, "O2": -1.14}}]}, "run_times": ["r²SCAN+rVV10 relaxation in our DFT code, with the learned potential PET-MAD choosing the steps, 18 runs (120 to 130 atoms): 52 to 155 s each on 16 vCPUs (AMD EPYC, Intel Xeon).", "r²SCAN+rVV10 single point in our DFT code, with a search for lower electronic states, 18 runs (120 to 130 atoms): 66 to 282 s each on 16 vCPUs (AMD EPYC, Intel Xeon).", "search for low forms with the learned potential PET-MAD and D3(BJ), 21 runs (122 to 150 atoms): 727 to 3,601 s each on 16 vCPUs (AMD EPYC, Intel Xeon).", "search for low forms with the learned potential PET-MAD and D3(BJ) (120 atoms): 2,287 s on 32 vCPUs (AMD EPYC).", "rev-vdW-DF2 single point in our DFT code, with a search for lower electronic states, 5 runs (120 to 130 atoms): 42 to 74 s each on 16 vCPUs (AMD EPYC, Intel Xeon).", "RPBE single point in our DFT code, with a search for lower electronic states, 5 runs (120 to 130 atoms): 30 to 122 s each on 16 vCPUs (AMD EPYC, Intel Xeon).", "HSE06-D3(BJ) single point in our DFT code, with a search for lower electronic states, 2 runs (120 to 122 atoms): 12 to 14 s each on one H200.", "ωB97M-V single point in our DFT code, with a search for lower electronic states, 2 runs (120 to 122 atoms): 27 to 41 s each on one H200.", "HSE06-D3(BJ) single point in our DFT code, with a search for lower electronic states, 2 runs (126 to 130 atoms): 598 to 613 s each on 16 vCPUs (Intel Xeon).", "ωB97M-V single point in our DFT code, with a search for lower electronic states, 2 runs (126 to 130 atoms): 1,147 to 1,811 s each on 16 vCPUs (Intel Xeon).", "search for a molecule's low forms with the learned potential OrbMol-v2, 4 runs (2 to 8 atoms): 8 to 17 s each on 8 vCPUs (AMD EPYC).", "r²SCAN+rVV10 relaxation of a molecule in our DFT code, with the learned potential OrbMol-v2 choosing the steps, 4 runs (2 to 8 atoms): 13 to 66 s each on 16 vCPUs (AMD EPYC, Intel Xeon).", "r²SCAN+rVV10 single point of a molecule in our DFT code, with a search for lower electronic states, 4 runs (2 to 8 atoms): 32 to 86 s each on 8 vCPUs (AMD EPYC, Intel Xeon).", "rev-vdW-DF2 single point of a molecule in our DFT code, with a search for lower electronic states, 4 runs (2 to 8 atoms): 18 to 51 s each on 8 vCPUs (AMD EPYC, Intel Xeon).", "RPBE single point of a molecule in our DFT code, with a search for lower electronic states, 4 runs (2 to 8 atoms): 9 to 28 s each on 8 vCPUs (AMD EPYC, Intel Xeon).", "HSE06-D3(BJ) single point of a molecule in our DFT code, with a search for lower electronic states, 3 runs (2 to 4 atoms): 17 to 23 s each on 8 vCPUs (AMD EPYC).", "ωB97M-V single point of a molecule in our DFT code, with a search for lower electronic states, 3 runs (2 to 4 atoms): 60 to 68 s each on 8 vCPUs (AMD EPYC).", "ωB97M-V single point in our DFT code, with a search for lower electronic states (122 atoms): 35 s on one H100.", "HSE06-D3(BJ) single point of a molecule in our DFT code, with a search for lower electronic states (8 atoms): 23 s on 16 vCPUs (AMD EPYC).", "ωB97M-V single point of a molecule in our DFT code, with a search for lower electronic states (8 atoms): 106 s on 16 vCPUs (AMD EPYC).", "HSE06-D3(BJ) single point in our DFT code, with a search for lower electronic states (122 atoms): 21 s on one H100.", "r²SCAN+rVV10 single point of the bulk crystal in our DFT code, with a search for lower electronic states (10 atoms): 12 s on 16 vCPUs (AMD EPYC).", "rev-vdW-DF2 single point of the bulk crystal in our DFT code, with a search for lower electronic states (10 atoms): 10 s on 16 vCPUs (AMD EPYC).", "RPBE single point of the bulk crystal in our DFT code, with a search for lower electronic states (10 atoms): 10 s on 16 vCPUs (AMD EPYC).", "HSE06-D3(BJ) single point of the bulk crystal in our DFT code, with a search for lower electronic states (10 atoms): 19 s on one H100.", "ωB97M-V single point of the bulk crystal in our DFT code, with a search for lower electronic states (10 atoms): 25 s on one H100."]}